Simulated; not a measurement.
{"formula": "Tm3Ru", "space_group": "Pnma", "property": "Mössbauer parameters", "of": {"nucleus": "99Ru"}, "method": {"name": "r²SCAN", "program": "our DFT code", "known_error": "In our tests its isomer shifts missed 11 measured ones by 0.06 mm/s on average, of a range of 1.9."}, "notes": ["The parameters are for atoms at rest. Velocities are for the γ ray of 89.4 keV. The coupling is eQVzz, for the excited level's tabulated quadrupole moment Q of +231 mb (Stone, IAEA, INDC(NDS)-0833, 2021).", "The isomer shift is against Ru metal, from the density at the nucleus by a straight line that is fitted to the measured shifts of 11 sites. Four of those are complex ions, which we calculated in salts of our own choice. We haven't compared this nucleus's calculated couplings with measured ones. Any hyperfine field from the 4f moments of Tm is left out.", "The remaining notes are on the crystal's structure and ground state.", "Tm is calculated as trivalent, with its 4f electrons held in the core, so their moment and levels are left out. Its PAW file is pslibrary's, regenerated with an added f projector that was set by agreement with VASP."], "values": {"sites": {"Ru": {"isomer_shift_mm_per_s": 0.29, "quadrupole_coupling_mm_per_s": 0.41, "Vzz_1e21_V_per_m2": 5.35, "asymmetry": 0.14, "Vzz_axis": "along a"}}}, "structure": {"cell": {"a": 7.191, "b": 8.942, "c": 6.191}, "sites": [["Tm", "4c", 0.0431, 0.25, 0.1295], ["Tm", "8d", 0.1759, 0.064, 0.6694], ["Ru", "4c", 0.3859, 0.25, 0.9667]], "relaxed_in": "r²SCAN", "starting_structure": "a calculated one from the Materials Project"}, "ground_state": {"method": "r²SCAN", "program": "our DFT code", "energy_above_hull_meV_per_atom": 0, "magnetic_order_without_4f_moments": "none"}, "notes_on_the_results": {"notes": ["By Löwdin's projections, Ru's d orbitals hold 7.63 electrons, and dxy + dx²−y² − (dxz + dyz)/2 − dz² is −0.03, with z along the axis of Vzz. These counts move charge from anions to cations, so they compare only between sites with like neighbours, and to about 0.03 electron. A positive imbalance makes Vzz more positive, but uneven p orbitals, which aren't counted, often outweigh it."]}, "run_times": {"this_property": ["Our DFT code, r²SCAN single point with electric field gradients, 2 runs (16 atoms): 25 s (480 k-points) and 26 s (240 k-points) on 16 vCPUs.", "Our DFT code, r²SCAN single point (16 atoms, 240 k-points): 23 s on 16 vCPUs (AMD EPYC).", "Together these used 20 vCPU-minutes."]}}